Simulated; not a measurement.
{"formula": "C12H8CoN4", "space_group": "C2/c", "property": "electric field gradients and quadrupole couplings", "method": {"name": "r²SCAN+rVV10", "program": "dft", "known_error": "In our tests on 74 crystals, none a known magnet or with a U, 83 quadrupole couplings lay typically 10% from the measured ones, but small ones can be far off, and in four salts with nearly degenerate d orbitals Fe's Mössbauer splittings were mostly 1.6 to 3 times too large."}, "notes": ["The gradients are for atoms at rest. Vzz is the tensor's principal value of largest size. A coupling is the size of eQVzz/h, for the isotope's tabulated quadrupole moment Q (Stone, IAEA, INDC(NDS)-0833, 2021). A site's number counts its element's sites in the structure's order.", "The gradients are those of the magnetic state, whose order, uneven filling of the orbitals or slight distortion can give a site a gradient or an asymmetry that the structure's symmetry forbids. Where it makes a site's atoms differ, the largest is given. An NQR line leaves out the hyperfine field of that order, which would split it.", "Our tests had no ²H, and no ¹⁴N in a molecule. Where water or a CH₃, NH₃ or NH₄ group turns, a measured coupling is an average, and can be far smaller.", "The remaining notes are on the crystal's structure and ground state.", "Without a U, the gap in r²SCAN+rVV10 of a compound with moments on an open d shell can be several times too narrow.", "r²SCAN+rVV10 can choose the wrong magnetic order, or give one to a crystal that really has none."], "caution": "The crystal's structure or ground state is in some doubt; see the notes after the results.", "structure": {"cell": {"a": 24.737, "b": 5.818, "c": 7.145, "beta": 93.62}, "sites": [["Co", "4e", 0, 0.0514, 0.25], ["C", "8f", 0.0942, 0.3078, 0.3955], ["C", "8f", 0.107, 0.1382, 0.6689], ["C", "8f", 0.135, 0.2527, 0.5331], ["C", "8f", 0.1936, 0.2588, 0.5208], ["C", "8f", 0.2197, 0.4346, 0.4283], ["C", "8f", 0.225, 0.074, 0.5921], ["N", "8f", 0.0464, 0.2215, 0.4416], ["N", "8f", 0.0544, 0.1176, 0.6134], ["H", "8f", 0.0977, 0.3894, 0.2608], ["H", "8f", 0.1224, 0.0718, 0.8028], ["H", "8f", 0.1966, 0.4187, 0.8745], ["H", "8f", 0.2058, 0.0679, 0.1606]], "relaxed_in": "r²SCAN+rVV10", "starting_structure": "a measured one, of the deuterated compound, from the Crystallography Open Database"}, "values": {"sites": {"Co": {"Vzz_1e21_V_per_m2": 3.92, "asymmetry": 0.17, "Vzz_axis": "along b", "isotope": "59Co", "quadrupole_coupling_size_MHz": 39.8, "highest_NQR_line_MHz": 8.51}, "C1": {"Vzz_1e21_V_per_m2": -1.89, "asymmetry": 0.73}, "C2": {"Vzz_1e21_V_per_m2": -2.0, "asymmetry": 0.66}, "C3": {"Vzz_1e21_V_per_m2": 1.25, "asymmetry": 0.1}, "C4": {"Vzz_1e21_V_per_m2": 2.42, "asymmetry": 0.54}, "C5": {"Vzz_1e21_V_per_m2": 2.77, "asymmetry": 0.15}, "C6": {"Vzz_1e21_V_per_m2": 2.77, "asymmetry": 0.18}, "N1": {"Vzz_1e21_V_per_m2": 6.93, "asymmetry": 0.69, "isotope": "14N", "quadrupole_coupling_size_MHz": 3.42, "highest_NQR_line_MHz": 3.16}, "N2": {"Vzz_1e21_V_per_m2": 6.46, "asymmetry": 0.56, "isotope": "14N", "quadrupole_coupling_size_MHz": 3.19, "highest_NQR_line_MHz": 2.84}, "H1": {"Vzz_1e21_V_per_m2": 2.88, "asymmetry": 0.08, "isotope": "2H", "quadrupole_coupling_size_MHz": 0.199, "highest_NQR_line_MHz": 0.153}, "H2": {"Vzz_1e21_V_per_m2": 2.91, "asymmetry": 0.08, "isotope": "2H", "quadrupole_coupling_size_MHz": 0.201, "highest_NQR_line_MHz": 0.155}, "H3": {"Vzz_1e21_V_per_m2": 2.9, "asymmetry": 0.06, "isotope": "2H", "quadrupole_coupling_size_MHz": 0.2, "highest_NQR_line_MHz": 0.153}, "H4": {"Vzz_1e21_V_per_m2": 2.85, "asymmetry": 0.07, "isotope": "2H", "quadrupole_coupling_size_MHz": 0.197, "highest_NQR_line_MHz": 0.151}}}, "ground_state": {"method": "r²SCAN+rVV10", "program": "dft", "energy_above_hull_meV_per_atom": 239, "magnetic_order": "antiferromagnetic"}, "notes_on_the_results": {"notes": ["By Löwdin's projections, Co's d orbitals hold 7.31 electrons, and dxy + dx²−y² − (dxz + dyz)/2 − dz² is +0.06, with z along the axis of Vzz. These counts move charge from anions to cations, so they compare only between sites with like neighbours, and to about 0.03 electron. A positive imbalance makes Vzz more positive, but uneven p orbitals, which aren't counted, often outweigh it.", "The remaining notes are on the crystal's structure and ground state.", "Its volume ends 12% smaller and its cell's b ends 13% shorter than in the measured structure from which it began, which is beyond the usual error."]}, "run_times": {"this_property": ["r²SCAN+rVV10 single point with electric field gradients (50 atoms, 80 k-points, spin-polarised): 88 s on 16 vCPUs (AMD EPYC).", "r²SCAN+rVV10 single point (50 atoms, 80 k-points, spin-polarised): 2.0 min on 16 vCPUs (AMD EPYC).", "Together these used 55 vCPU-minutes."]}}